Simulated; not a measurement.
{"formula": "K2Ag2ThTe4", "space_group": "C2/m", "property": "Bader charges", "method": {"name": "r²SCAN+rVV10, with Bader's analysis of the density", "program": "our DFT code", "known_error": "In our tests on over 100 crystals, our DFT code's and VASP's mean charges of an element differed by 0.01 e in the median, and by about 0.3 e at most, in perchlorates, where our DFT code's match a calculation with all the electrons."}, "notes": ["Sites are numbered by element in the order of the structure's list, and are given only where an element's atoms differ by 0.05 e or more.", "A Bader charge is not an oxidation state: in a salt it's usually smaller, and in an alloy it also counts how the atoms share the space.", "Our own script averages the atoms' charges, and gives any maximum of the density on a bond between two like atoms of a non-metal or metalloid to those atoms.", "The values leave out spin–orbit coupling.", "The remaining notes are on the crystal's structure and ground state.", "r²SCAN+rVV10 puts Cu's and Ag's filled d levels too high, so such a compound's gap is typically 0.6 to 1.1 eV too narrow, and can close."], "structure": {"cell": {"a": 16.289, "b": 4.507, "c": 8.445, "beta": 110.47}, "sites": [["K", "4i", 0.1345, 0, 0.5722], ["Ag", "4i", 0.3143, 0, 0.007], ["Th", "2a", 0, 0, 0], ["Te", "4i", 0.2012, 0, 0.2083], ["Te", "4i", 0.4859, 0, 0.2498]], "relaxed_in": "r²SCAN+rVV10", "starting_structure": "a calculated one from the Alexandria database"}, "values": {"mean_charges_e": {"K": 0.8, "Ag": 0.08, "Th": 2.05, "Te": -0.95}, "charges_of_unlike_sites_e": {"Te1": -0.84, "Te2": -1.06}, "mean_basin_volumes_Å3": {"K": 22.4, "Ag": 22.2, "Th": 23.6, "Te": 44.4}}, "ground_state": {"method": "r²SCAN+rVV10", "program": "our DFT code", "energy_above_hull_meV_per_atom": 0, "magnetic_order": "none"}, "run_times": {"this_property": ["Our DFT code, r²SCAN+rVV10 single point with Bader charges (9 atoms, 144 k-points): 35 s on 4 vCPUs (Intel Xeon)."]}}